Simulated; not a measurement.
{"formula": "Sr3Co2O6", "space_group": "C2", "property": "orbital make-up of the electronic states", "method": {"name": "r²SCAN+U (U = 2.3 eV on Co), with Löwdin's projections of the states", "program": "our DFT code", "known_error": "In our tests on eleven compounds of Cr to Ni, VASP's U, which acts on other orbitals than our DFT code's, gave the d states 1 to 9 points more of the valence edge, in one made the lowest empty state another band's, and moved the d states' centre up by up to 0.4 eV and the anion's p down by up to 0.6 in the five where those were compared, while another choice of orbitals often changes a share by 10 to 60% of itself."}, "notes": ["Our DFT code projects the states on free atoms' orbitals, made orthogonal by Löwdin's method, and our own script averages over energy, so counts and shares are approximate.", "A shell's centre is the mean energy of the middle 80% of its filled states, over all its element's atoms, and its marks are the means around their 10% and 90% points. Its count includes its share of the bonds, so a formally empty shell has one too.", "What a shell has below the lowest energy that is counted, as in the 2s bands of N, O and F, is left out, so its count can be short.", "Energies are from the Fermi level, and states are counted down to −12 eV. A shell may have gaps between its marks, so its centre is a mean and needn't be a level. Weight in a distant band can pull a mark far out, and the centre too.", "The U lowers the filled states of the shell that it acts on and raises the empty ones, so these figures depend on its size.", "Densities of states are of both spins, and are converged to about 5%, except beside narrow peaks and in dips. Those at the Fermi level are averaged over about 0.1 eV, so beside a steep edge they take in its tail.", "The rest of the states lies in shells that aren't named, such as most elements' outer s, or in no orbital, as between the atoms. Most metals' empty p shells aren't projected on, so their neighbours' counts and shares take in part of that weight.", "The empty d shell of Sr is projected on for the shares, and not for the counts.", "The d shell of Sr is wide enough to take in part of the neighbours' states, so its weight at the Fermi level can be too high.", "The remaining notes are on the crystal's structure and ground state.", "The crystal's structure is within 0.1 Å of space group Immm.", "r²SCAN+U can choose the wrong magnetic order, or give one to a crystal that really has none.", "With a U, an order of the d orbitals can distort a crystal far more than it really does."], "caution": "The crystal's structure or ground state is in some doubt; see the notes after the results.", "structure": {"cell": {"a": 23.126, "b": 3.866, "c": 11.323, "beta": 119.22}, "sites": [["Sr", "2a", 0, 0, 0], ["Sr", "4c", 0.0007, 0.9996, 0.6847], ["Sr", "4c", 0.18, 0.0033, 0.8477], ["Sr", "4c", 0.18, 0.9959, 0.5122], ["Sr", "4c", 0.189, 0.9993, 0.1897], ["Co", "4c", 0.0964, 0.4959, 0.2619], ["Co", "4c", 0.0969, 0.5033, 0.9324], ["Co", "4c", 0.0977, 0.5006, 0.5973], ["O", "4c", 0.0004, 0.4997, 0.8565], ["O", "4c", 0.0828, 0.5009, 0.4272], ["O", "4c", 0.0849, 0.9996, 0.5859], ["O", "4c", 0.0858, 0.4969, 0.7427], ["O", "4c", 0.0964, 0.0014, 0.2467], ["O", "4c", 0.0969, 0.998, 0.9475], ["O", "4c", 0.1923, 0.4994, 0.032], ["O", "4c", 0.192, 0.4996, 0.3542], ["O", "4c", 0.1941, 0.4998, 0.6927]], "relaxed_in": "r²SCAN+U (U = 2.3 eV on Co)", "starting_structure": "a calculated one from the Materials Project"}, "values": {"filled_shells": {"Co 3d": {"electrons_per_atom": 7.0, "centre_eV": -4.05, "lower_mark_eV": -6.6, "upper_mark_eV": -1.0}, "O 2p": {"electrons_per_atom": 5.2, "centre_eV": -2.69, "lower_mark_eV": -5.2, "upper_mark_eV": -1.0}}, "states_at_the_fermi_level_per_eV_per_atom": 0.069, "mean_states_per_eV_per_atom_in_ranges_from_the_fermi_level": {"−1.5 to 0 eV": 0.61, "−0.3 to 0 eV": 0.09, "0 to 0.3 eV": 0.07, "0 to 1.5 eV": 0.15}, "shares_at_the_fermi_level_percent": {"O 2p": 61, "Co 3d": 31, "Sr 4d": 2, "the rest": 6}, "states_at_the_fermi_level_per_eV_per_atom_of_its_element": {"Sr 4d": 0.005, "Co 3d": 0.12, "O 2p": 0.077}}, "ground_state": {"method": "r²SCAN+U", "program": "our DFT code", "energy_above_hull_meV_per_atom": 38, "magnetic_order": "antiferromagnetic", "kind_of_order_is_decided_in_this_method": false}, "notes_on_the_results": {"notes": ["Within 1.5 eV of the Fermi level the density of states, per eV and atom and averaged over about 0.1 eV, is highest (1.21) at −1.35 eV. It stays above half of that from −2.48 to −0.73 eV, which reaches beyond those 1.5 eV. Within 1.5 eV of the Fermi level it is lowest (0.052) at +0.80 eV.", "The remaining notes are on the crystal's structure and ground state.", "The crystal's relaxation began in space group Immm with 33 atoms in the primitive cell, and didn't keep that symmetry.", "The crystal lies 38 meV per atom above another structure of this formula, one from the Materials Project in space group R-3c.", "The magnetic order is undecided, since the lowest states are too close to rank with confidence.", "The electrons with a U may settle in several states, and this is the lowest that a search found in this cell.", "The crystal comes out as a metal with its U, which suits insulators: a U favours moments, and an order of charges or orbitals that would open a gap can be missed."]}, "run_times": {"this_property": ["Our DFT code, r²SCAN+U single point with density of states, 2 runs (33 atoms, 324 k-points, 2,023-point k-mesh for the density of states, spin-polarised): 45 to 55 min each on 32 vCPUs (Intel Xeon).", "Of these, the runs added for the analysis of the shells (methods run: r²SCAN+U) used 24 vCPU-hours.", "Of these, the runs added for the analysis of the Fermi level (methods run: r²SCAN+U) used 29 vCPU-hours.", "A calculation may also rest on runs that weren't added for it."]}}